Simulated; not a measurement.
{"formula": "La8Zn2Ga", "space_group": "C2/m", "property": "Bader charges", "method": {"name": "r²SCAN, with Bader's analysis of the density", "program": "our DFT code", "known_error": "In our tests on over 100 crystals, our DFT code's and VASP's mean charges of an element differed by 0.01 e in the median, and by about 0.3 e at most, in perchlorates, where our DFT code's match a calculation with all the electrons."}, "notes": ["Sites are numbered by element in the order of the structure's list, and are given only where an element's atoms differ by 0.05 e or more.", "A Bader charge is not an oxidation state: in a salt it's usually smaller, and in an alloy it also counts how the atoms share the space.", "Our own script averages the atoms' charges, and gives any maximum of the density on a bond between two like atoms of a non-metal or metalloid to those atoms.", "Electrons between the atoms, as in an electride, count as an atom's unless the density has a maximum there."], "values": {"mean_charges_e": {"La": 0.63, "Zn": -1.63, "Ga": -1.81}, "charges_of_unlike_sites_e": {"La1": 0.42, "La2": 0.78, "La3": 0.62, "La4": 0.72}, "mean_basin_volumes_Å3": {"La": 30.3, "Zn": 31.0, "Ga": 34.9}}, "structure": {"cell": {"a": 18.898, "b": 5.16, "c": 7.539, "beta": 112.51}, "sites": [["La", "4i", 0.086, 0, 0.4618], ["La", "4i", 0.1718, 0, 0.9916], ["La", "4i", 0.3045, 0, 0.6808], ["La", "4i", 0.481, 0, 0.2292], ["Zn", "4i", 0.3285, 0, 0.3034], ["Ga", "2a", 0, 0, 0]], "relaxed_in": "r²SCAN", "starting_structure": "a calculated one from the Alexandria database"}, "ground_state": {"method": "r²SCAN", "program": "our DFT code", "energy_above_hull_meV_per_atom": 28, "magnetic_order": "none"}, "run_times": {"this_property": ["Our DFT code, r²SCAN single point with Bader charges (11 atoms, 300 k-points): 14 s on 16 vCPUs (AMD EPYC)."]}}